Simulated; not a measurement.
{"material": "amorphous SiO₂/largely crystalline HfO₂ with an oxide layer of 75% Po and 25% Dy", "family": "dipole layers between amorphous silica and largely crystalline hafnia", "design": {"dopant": "Dy", "codopant": "Po", "share": 75}, "added_cations_1e14_per_cm2": {"Dy": 1.81, "Po": 5.44}, "method": "Learned potentials made this structure. NEP89 quenched the two films, and PET-MAD relaxed them, and then, with every mass set to 25 u, melted the middle of the stack at 5000 K, held it at 3200 K for 4.5 ps, cooled it to 1400 K in 9 ps and then to 100 K, and relaxed it. r²SCAN in our DFT code at 500 eV (PAW, Γ point, dipole correction) then relaxed it for up to 12 steps, towards 0.12 eV/Å. Atoms tagged 0 stayed where the potentials put them, and those tagged 2 moved as one body. The undoped stacks' and crystalline oxides' values were calculated beforehand in our DFT code, with the same PAW files. A threshold shift is the vacuum step of a blank, which is the same stack with a layer of HfO₂, less this stack's. The learned potential is poor for open 4f shells, so it melted Y in place of Dy, and only the DFT relaxation tells the two apart. There Dy is trivalent, with its 4f electrons held in the core, so their levels are left out of the gap.", "check_against_measurements": "This method missed its check: for six elements, differences between mean shifts were 0.32 V off, where 0.25 was allowed and predicting no change gives 0.44. That supports a large change's direction, and not its size. The other quantities are unchecked. Measured with Dy alone, in other stacks: about −0.25 V from a 1 nm cap, of which an unknown share reached the interface (Van Elshocht et al., Journal of Vacuum Science and Technology B 27, 209, 2009). No measured shift was compared for Po.", "limits": "There is no silicon channel, gate metal or fixed charge, and the layer was put at the interface by hand. The potentials have no explicit long-range electrostatics. PET-MAD's energies favour large dipoles more than r²SCAN's do, so it probably exaggerates differences between layers. The slab's free faces can set its gap. The melt's height is fixed by an assumed volume for each oxide, which the added thickness mostly repeats.", "note": "This is one small glass. Its step scatters from glass to glass by 0.6 to 1.2 V, depending on the layer, so only the mean of many is a prediction. A state's shares are as our DFT code divides it among the atoms, and another division would give other shares.", "caution": "Some of these results are doubtful; see the notes after them.", "zero_of_the_shifts": "The blank only adds HfO₂ to HfO₂, which should shift nothing, yet its vacuum step lies 0.26 ± 0.05 V from that of the stack with no layer, for an unknown cause. So the zero of these shifts is unsure by about that much, and those from the blank were mostly more negative than the measured ones.", "threshold_shift_of_all_cells_V": {"mean": -0.756, "standard_error": 0.068, "cells": 127, "mean_from_the_stack_with_no_layer": -0.495}, "r2SCAN": {"vacuum_step_hafnia_less_silica_eV": 0.551, "slab_gap_eV": 1.121, "highest_filled_state_shares": {"Si": 0.0, "O": 0.95, "Hf": 0.05, "Po": 0.0, "Dy": 0.0}, "lowest_empty_state_shares": {"Si": 0.02, "O": 0.44, "Hf": 0.0, "Po": 0.53, "Dy": 0.01}, "threshold_shift_V": -2.077, "largest_force_left_eV_per_angstrom": 0.135, "dopants": {"Dy": {"effective_coordination_number": 4.82, "oxygen_bond_angstrom": 2.241, "share_of_its_oxygens_on_Si": 0.6, "share_of_its_oxygens_on_Hf": 0.2}, "Po": {"effective_coordination_number": 3.81, "oxygen_bond_angstrom": 2.089, "share_of_its_oxygens_on_Si": 0.3, "share_of_its_oxygens_on_Hf": 0.65}}, "Si_O_Si_bridges": 41, "oxygens_on_one_Si": 14, "O_O_bonds": 0}, "structure_from_the_learned_potentials": {"cell_angstrom": [10.5, 10.5, 30.0], "elements": "Si Si O O Si O Si O Si Si O O O O O O Si O O Si O O Si O O O O O Si O O O O Si O O Si Si O O Si O Si Si O O Si Si O O O O O O Si O O O O O O O Si O O Si O Si Si O O Si O O O Hf Hf O Hf Hf O Hf Hf O O O O O O Hf O O O O O O O O O Hf Hf O O O Hf Hf O O O Hf O O O O Hf O Hf O O Hf Hf O Hf Hf Hf Hf O O O O O Hf O Hf O O O O O Hf O O O Hf Po O Po O O O O Po Dy O O Po O O Po O O O O O Po Dy O", "tags": "10101111000111100010000110110000000110011110001110101001110001100001000111221222111212212211122122212112111212222121112212112121112222112121112211111111111111111111111", "positions_angstrom": [[3.931, 5.052, 12.052], [3.743, 7.962, 6.417], [8.818, 1.939, 14.562], [6.683, 7.696, 8.312], [3.383, 7.9, 12.961], [1.158, 7.768, 9.78], [6.7, 5.27, 12.127], [2.656, 5.58, 9.438], [7.82, 4.75, 7.47], [2.595, 2.684, 7.746], [5.491, 1.182, 6.583], [3.583, 6.629, 11.938], [7.384, 3.837, 11.954], [3.434, 9.25, 12.066], [6.36, 6.316, 10.846], [7.615, 5.301, 8.988], [2.109, 6.927, 8.726], [10.08, 1.79, 8.582], [9.217, 8.983, 10.734], [6.416, 6.373, 9.196], [4.412, 10.348, 8.545], [3.906, 3.559, 8.065], [4.159, 0.345, 7.009], [7.597, 6.108, 13.172], [5.273, 4.93, 12.93], [9.396, 4.462, 7.306], [5.13, 0.488, 13.258], [4.419, 0.889, 10.9], [6.806, 7.455, 6.7], [1.114, 6.364, 7.594], [6.284, 1.548, 9.08], [2.072, 2.208, 9.182], [2.573, 7.153, 5.564], [4.028, 4.717, 9.186], [5.128, 5.672, 8.533], [0.611, 8.121, 15.877], [10.398, 8.834, 9.63], [6.64, 1.864, 7.514], [7.368, 5.939, 6.444], [0.199, 9.639, 13.721], [0.551, 8.193, 14.251], [4.54, 8.033, 14.091], [7.903, 9.686, 11.451], [9.496, 8.738, 6.772], [3.752, 9.564, 6.117], [1.523, 3.654, 7.073], [3.74, 0.342, 12.295], [0.723, 1.406, 9.659], [4.359, 4.257, 10.677], [0.493, 5.216, 5.377], [8.642, 10.025, 16.363], [6.892, 3.44, 7.237], [7.803, 7.698, 15.27], [9.544, 8.254, 8.333], [1.056, 6.641, 6.002], [1.937, 7.624, 13.627], [0.706, 10.282, 9.662], [0.416, 2.075, 11.135], [3.296, 7.754, 7.981], [2.926, 1.389, 6.856], [8.011, 1.134, 7.117], [2.479, 1.106, 12.855], [5.869, 4.178, 16.981], [10.473, 7.84, 5.82], [5.292, 7.533, 6.084], [9.605, 1.288, 7.088], [10.063, 10.273, 6.707], [5.436, 0.332, 9.768], [0.107, 3.94, 6.369], [7.954, 8.522, 6.23], [10.096, 2.412, 5.98], [8.23, 7.481, 13.728], [0.733, 2.407, 20.984], [0.059, 3.574, 13.407], [1.911, 4.036, 22.806], [8.631, 0.535, 24.188], [5.04, 1.23, 17.118], [4.629, 7.541, 22.613], [3.384, 0.538, 24.198], [6.045, 2.287, 23.088], [6.509, 1.133, 15.425], [3.616, 0.657, 20.588], [10.401, 0.712, 20.341], [9.882, 4.04, 22.602], [0.846, 1.319, 15.761], [9.881, 0.538, 22.606], [4.68, 2.291, 24.564], [3.22, 9.277, 21.038], [4.63, 0.541, 22.61], [0.798, 5.788, 23.088], [6.934, 1.367, 17.939], [10.239, 8.221, 18.373], [8.552, 1.232, 20.287], [9.879, 7.539, 22.603], [1.91, 7.539, 22.808], [6.204, 9.3, 20.969], [9.928, 2.29, 24.562], [7.488, 9.288, 24.612], [7.488, 5.783, 24.617], [8.47, 1.449, 16.502], [6.045, 9.288, 23.09], [6.858, 7.114, 17.906], [5.972, 5.847, 20.949], [2.238, 2.288, 24.623], [10.376, 7.487, 20.371], [8.502, 8.269, 17.301], [9.391, 6.219, 17.253], [2.239, 9.288, 24.622], [4.804, 0.446, 19.039], [3.383, 7.538, 24.2], [7.16, 0.537, 22.796], [4.63, 4.045, 22.612], [1.91, 0.538, 22.81], [0.322, 9.327, 21.002], [0.797, 2.287, 23.091], [5.882, 2.18, 20.921], [5.034, 4.035, 20.457], [4.681, 7.569, 19.08], [9.929, 9.284, 24.562], [8.634, 7.534, 24.189], [1.759, 4.071, 20.329], [7.487, 2.285, 24.611], [6.86, 0.465, 19.825], [3.364, 7.405, 20.545], [0.796, 9.287, 23.091], [6.737, 7.572, 19.943], [7.16, 4.038, 22.798], [0.804, 5.295, 15.862], [7.421, 3.779, 16.564], [7.622, 9.288, 18.873], [7.157, 7.535, 22.804], [3.383, 4.037, 24.199], [9.929, 5.785, 24.559], [8.633, 4.035, 24.187], [0.69, 5.706, 21.006], [1.782, 7.29, 19.325], [4.68, 5.788, 24.574], [2.892, 1.587, 17.336], [2.237, 5.788, 24.619], [1.028, 6.818, 17.354], [4.856, 3.06, 16.399], [8.548, 6.936, 20.152], [4.682, 9.29, 24.568], [6.043, 5.785, 23.095], [5.894, 9.667, 14.675], [2.596, 4.252, 12.563], [4.881, 7.34, 16.963], [9.842, 7.204, 13.685], [5.613, 4.22, 18.578], [7.625, 8.67, 12.74], [4.525, 10.012, 16.156], [1.592, 3.366, 16.489], [0.31, 1.185, 13.56], [1.468, 4.274, 18.362], [1.887, 0.458, 19.503], [1.458, 0.095, 17.428], [9.951, 3.244, 16.734], [6.558, 9.811, 10.458], [0.742, 4.115, 11.704], [2.962, 6.697, 16.94], [10.232, 0.906, 18.199], [8.206, 0.634, 12.066], [3.358, 5.306, 20.57], [5.434, 5.541, 16.217], [9.142, 4.896, 15.753], [7.143, 2.088, 13.246], [3.336, 2.751, 20.407]]}, "structure_after_r2SCAN": {"cell_angstrom": [10.5, 10.5, 30.0], "elements": "Si Si O O Si O Si O Si Si O O O O O O Si O O Si O O Si O O O O O Si O O O O Si O O Si Si O O Si O Si Si O O Si Si O O O O O O Si O O O O O O O Si O O Si O Si Si O O Si O O O Hf Hf O Hf Hf O Hf Hf O O O O O O Hf O O O O O O O O O Hf Hf O O O Hf Hf O O O Hf O O O O Hf O Hf O O Hf Hf O Hf Hf Hf Hf O O O O O Hf O Hf O O O O O Hf O O O Hf Po O Po O O O O Po Dy O O Po O O Po O O O O O Po Dy O", "tags": "10101111000111100010000110110000000110011110001110101001110001100001000111221222111212212211122122212112111212222121112212112121112222112121112211111111111111111111111", "positions_angstrom": [[3.995, 5.032, 12.041], [3.743, 7.962, 6.417], [8.626, 2.018, 14.375], [6.683, 7.696, 8.312], [3.388, 7.908, 12.81], [1.16, 7.784, 9.765], [6.75, 5.252, 12.046], [2.654, 5.578, 9.432], [7.82, 4.75, 7.47], [2.595, 2.684, 7.746], [5.491, 1.182, 6.583], [3.705, 6.605, 11.855], [7.455, 3.85, 11.795], [3.417, 9.244, 11.888], [6.357, 6.336, 10.827], [7.615, 5.301, 8.988], [2.109, 6.927, 8.726], [10.08, 1.79, 8.582], [9.185, 8.994, 10.685], [6.416, 6.373, 9.196], [4.412, 10.348, 8.545], [3.906, 3.559, 8.065], [4.159, 0.345, 7.009], [7.648, 6.094, 13.072], [5.355, 4.849, 12.879], [9.396, 4.462, 7.306], [5.01, 0.491, 13.145], [4.373, 0.952, 10.829], [6.806, 7.455, 6.7], [1.114, 6.364, 7.594], [6.284, 1.548, 9.08], [2.072, 2.208, 9.182], [2.573, 7.153, 5.564], [4.028, 4.717, 9.186], [5.128, 5.672, 8.533], [0.8, 8.231, 15.618], [10.402, 8.852, 9.63], [6.64, 1.864, 7.514], [7.368, 5.939, 6.444], [0.158, 9.606, 13.422], [0.566, 8.203, 14.014], [4.458, 8.102, 14.002], [7.882, 9.704, 11.393], [9.496, 8.738, 6.772], [3.752, 9.564, 6.117], [1.523, 3.654, 7.073], [3.642, 0.348, 12.182], [0.715, 1.437, 9.673], [4.361, 4.217, 10.659], [0.493, 5.216, 5.377], [8.222, 10.09, 16.078], [6.892, 3.44, 7.237], [7.668, 7.709, 15.125], [9.544, 8.254, 8.333], [1.056, 6.641, 6.002], [1.885, 7.563, 13.313], [0.694, 10.307, 9.688], [0.354, 2.191, 11.092], [3.296, 7.754, 7.981], [2.926, 1.389, 6.856], [8.011, 1.134, 7.117], [2.335, 1.082, 12.674], [5.67, 4.255, 16.662], [10.473, 7.84, 5.82], [5.292, 7.533, 6.084], [9.605, 1.288, 7.088], [10.063, 10.273, 6.707], [5.413, 0.351, 9.759], [0.107, 3.94, 6.369], [7.954, 8.522, 6.23], [10.096, 2.412, 5.98], [8.188, 7.507, 13.628], [0.427, 2.564, 20.65], [0.154, 3.564, 13.481], [1.606, 4.2, 22.467], [8.325, 0.699, 23.849], [4.755, 1.345, 16.867], [4.324, 7.705, 22.274], [3.078, 0.701, 23.859], [5.739, 2.451, 22.748], [6.297, 1.263, 15.18], [3.27, 0.81, 20.306], [10.068, 0.882, 20.037], [9.576, 4.203, 22.263], [0.619, 1.361, 15.499], [9.575, 0.702, 22.267], [4.374, 2.454, 24.225], [2.852, 9.435, 20.714], [4.324, 0.705, 22.271], [0.492, 5.951, 22.749], [6.638, 1.511, 17.687], [10.073, 8.428, 17.997], [8.249, 1.456, 19.928], [9.573, 7.702, 22.264], [1.605, 7.703, 22.469], [5.868, 9.459, 20.662], [9.623, 2.454, 24.223], [7.183, 9.452, 24.273], [7.182, 5.947, 24.278], [8.242, 1.558, 16.341], [5.739, 9.451, 22.751], [6.559, 7.218, 17.651], [5.683, 6.009, 20.612], [1.932, 2.451, 24.284], [10.131, 7.656, 20.026], [8.223, 8.365, 17.159], [9.235, 6.318, 17.031], [1.933, 9.452, 24.283], [4.498, 0.617, 18.786], [3.077, 7.701, 23.86], [6.854, 0.701, 22.457], [4.324, 4.209, 22.273], [1.604, 0.701, 22.47], [-0.001, 9.494, 20.654], [0.492, 2.451, 22.752], [5.602, 2.36, 20.594], [4.739, 4.193, 20.13], [4.415, 7.758, 18.803], [9.624, 9.447, 24.223], [8.328, 7.698, 23.85], [1.47, 4.218, 20.038], [7.181, 2.449, 24.272], [6.546, 0.648, 19.583], [3.128, 7.561, 20.275], [0.491, 9.45, 22.752], [6.434, 7.73, 19.679], [6.855, 4.201, 22.458], [0.599, 5.372, 15.581], [7.235, 3.798, 16.32], [7.31, 9.467, 18.607], [6.851, 7.699, 22.465], [3.077, 4.201, 23.86], [9.623, 5.948, 24.22], [8.327, 4.198, 23.848], [0.395, 5.867, 20.656], [1.547, 7.43, 19.007], [4.374, 5.952, 24.235], [2.66, 1.637, 16.991], [1.931, 5.952, 24.28], [0.874, 6.874, 17.094], [4.629, 3.167, 16.065], [8.306, 7.183, 19.653], [4.376, 9.454, 24.229], [5.737, 5.949, 22.756], [5.888, 9.77, 14.587], [2.663, 4.27, 12.612], [4.616, 7.315, 16.686], [9.796, 7.215, 13.619], [5.344, 4.352, 18.244], [7.58, 8.676, 12.645], [4.508, 9.995, 16.039], [1.394, 3.456, 16.208], [0.056, 1.169, 13.383], [1.24, 4.344, 18.049], [1.547, 0.67, 19.172], [1.156, 0.171, 17.177], [9.758, 3.33, 16.504], [6.521, 9.821, 10.433], [0.817, 4.148, 11.806], [2.812, 6.416, 16.786], [9.882, 0.97, 17.851], [8.205, 0.649, 12.005], [3.069, 5.464, 20.24], [5.385, 5.633, 15.858], [8.959, 4.965, 15.57], [6.972, 2.124, 13.08], [3.047, 2.907, 20.094]]}, "notes_on_the_results": {"known_limit": "Where our DFT code holds a lanthanide's 4f shell in the core, it uses pslibrary's PAW files with an added f projector. That projector was set by agreement with VASP, so a repeat in VASP isn't wholly independent. "}, "run_times": ["melt and quench of 2 cells with the learned potential PET-MAD, 64 runs (167 atoms): 2,096 to 4,806 s each on 4 vCPUs (AMD EPYC, Intel Xeon).", "r²SCAN relaxation in our DFT code, 128 runs (167 atoms): 538 to 2,374 s each on 16 vCPUs (AMD EPYC, Intel Xeon).", "HSE06 single point in our DFT code, 4 runs (167 atoms): 766 to 1,958 s each on 16 vCPUs (AMD EPYC, Intel Xeon)."]}